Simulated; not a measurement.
{"formula": "NpOsPN", "space_group": "P4/nmm", "property": "magnetic ground state among collinear orders", "method": {"name": "r²SCAN", "program": "dft", "known_error": "On compounds of Ce, Yb and the actinides in our tests, it told rightly whether a magnet has a net moment or is an antiferromagnet in 29 of 41, and gave moments to 30 of 43 that have no magnetic order."}, "notes": ["The moments are spins alone, and a site's is that within a sphere whose radius is about 0.4 of its atom's shortest bond.", "The values with spin–orbit coupling rest on a further run, with no atom moved and the spins started along c. All the others leave it out. A small change in an actinide's spin doesn't show that the coupling matters little.", "The polarisation is averaged over about 0.1 eV.", "A partly filled 5f shell has several states in r²SCAN, and a calculation can end in one that is up to 0.1 eV per atom above the lowest, with another gap and another ranking of the magnetic orders. In our tests, r²SCAN's volumes for metals with moments on uranium, plutonium or americium ran from 6% too small to 15% too large.", "The moments on neptunium are the spins alone, without the orbital moment, which opposes the spin and is usually as large or larger. The real moments on neptunium, and their order, may be quite different, and in many such metals they vanish.", "DFT can miss strong correlation in the 5f bands of neptunium, so the real states at the Fermi level may be quite different.", "r²SCAN can give a metal moments that are too large, or that the real one lacks, and can choose the wrong order."], "caution": "Some of these results are doubtful; see the notes after them.", "structure": {"origin_choice": 2, "cell": {"a": 3.991, "c": 7.949}, "sites": [["Np", "2c", 0.25, 0.25, 0.365], ["Os", "2a", 0.75, 0.25, 0], ["P", "2c", 0.25, 0.25, 0.8509], ["N", "2b", 0.75, 0.25, 0.5]], "relaxed_in": "r²SCAN", "starting_structure": "a calculated one from the Alexandria database"}, "values": {"magnetic_order": "ferromagnetic", "kind_of_order_is_decided_in_this_method": true, "net_moment_μB_per_formula_unit": 2.89, "magnetisation_T": 0.53, "site_moments_μB": {"Np": 2.65, "P": -0.04, "N": -0.23}, "spin_polarisation_at_fermi_level_percent": 64, "with_spin_orbit": {"sizes_of_spin_moments_μB": {"Np": 2.44, "N": 0.2}, "net_spin_moment_μB_per_formula_unit": 2.69}, "without_it_on_the_same_k_points": {"sizes_of_spin_moments_μB": {"Np": 2.65, "N": 0.23}, "net_spin_moment_μB_per_formula_unit": 2.85}, "list_of_orders": [{"order": "parallel spins", "energy_meV_per_magnetic_atom": 0}, {"order": "spins opposed in none of the Np–Np pairs at 3.55 Å, none at 3.99 Å and all at 6.45 Å", "energy_meV_per_magnetic_atom": 8.8}, {"order": "spins opposed in 1/4 of the Np–Np pairs at 3.55 Å, half at 3.99 Å and 1/4 at 6.45 Å", "energy_meV_per_magnetic_atom": 30}, {"order": "spins opposed in half of the Np–Np pairs at 3.55 Å, half at 3.99 Å and half at 6.45 Å", "energy_meV_per_magnetic_atom": 61}, {"order": "spins opposed in all of the Np–Np pairs at 3.55 Å, none at 3.99 Å and all at 6.45 Å", "energy_meV_per_magnetic_atom": 241}]}, "ground_state": {"method": "r²SCAN", "program": "dft", "energy_above_hull_meV_per_atom": 0}, "notes_on_the_results": {"notes": ["By their coarse meshes of k-points, the list's energies can be several meV off.", "This is the lowest state found from eight collinear starts. The list's distances and energies, per Np, are from rougher runs with fewer k-points, on the structure relaxed from parallel spins. With the two compared states relaxed and with the full k-points, the best other state lies 8.9 meV per Np higher. The list leaves out further states, from +93 up."]}}